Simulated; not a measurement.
{"formula": "IrIn5", "space_group": "Pmma", "property": "electric field gradients and quadrupole couplings", "method": {"name": "r²SCAN", "program": "dft", "known_error": "These runs use's own PAW data, which differ from the ground state's."}, "notes": ["The gradients are for atoms at rest. Vzz is the tensor's principal value of largest size. A coupling is the size of eQVzz/h, for the isotope's tabulated quadrupole moment Q (Stone, IAEA, INDC(NDS)-0833, 2021). A site's number counts its element's sites in the structure's order.", "Spin–orbit coupling is left out, which can move the gradients at and beside Ir and In. In our tests it moved some heavy elements' by next to nothing, and Bi's in Bi₂Se₃ by over half."], "caution": "Some of these results are doubtful; see the notes after them.", "structure": {"cell": {"a": 8.874, "b": 4.182, "c": 7.378}, "sites": [["Ir", "2e", 0.25, 0, 0.1987], ["In", "2a", 0, 0, 0], ["In", "2e", 0.25, 0, 0.5704], ["In", "2f", 0.25, 0.5, 0.9102], ["In", "4j", 0.06, 0.5, 0.3139]], "relaxed_in": "r²SCAN", "starting_structure": "a calculated one from the Alexandria database"}, "values": {"sites": {"Ir": {"Vzz_1e21_V_per_m2": -7.4, "asymmetry": 0.61, "Vzz_axis": "along a", "isotope": "191Ir", "quadrupole_coupling_size_MHz": 146, "highest_NQR_line_MHz": 77.4}, "In1": {"Vzz_1e21_V_per_m2": -28.8, "asymmetry": 0.34, "isotope": "115In", "quadrupole_coupling_size_MHz": 538, "highest_NQR_line_MHz": 88.8}, "In2": {"Vzz_1e21_V_per_m2": -23.7, "asymmetry": 0.23, "isotope": "115In", "quadrupole_coupling_size_MHz": 442, "highest_NQR_line_MHz": 73.3}, "In3": {"Vzz_1e21_V_per_m2": 2.3, "asymmetry": 0.43, "isotope": "115In", "quadrupole_coupling_size_MHz": 42.9, "highest_NQR_line_MHz": 7.05}, "In4": {"Vzz_1e21_V_per_m2": 9.01, "asymmetry": 0.23, "isotope": "115In", "quadrupole_coupling_size_MHz": 168, "highest_NQR_line_MHz": 27.9}}}, "ground_state": {"method": "r²SCAN", "program": "dft", "energy_above_hull_meV_per_atom": 16, "magnetic_order": "none"}, "notes_on_the_results": {"notes": ["At Ir, a coarser mesh of k-points changes the gradient by 8%.", "By Löwdin's projections in the DFT code, Ir's d orbitals hold 8.23 electrons, and dxy + dx²−y² − (dxz + dyz)/2 − dz² is +0.05, with z along the axis of Vzz. These counts move charge from anions to cations, so they compare only between sites with like neighbours, and to about 0.03 electron. A positive imbalance makes Vzz more positive, but uneven p orbitals, which aren't counted, often outweigh it.", "The gradient at Ir is less sure than the known error says.", "At In1, In2, In3 and In4, a coarser mesh of k-points may change the gradient by up to a quarter, or by 0.04 × 10²¹ V/m² where it is small."]}, "run_times": {"this_property": ["r²SCAN single point with electric field gradients (12 atoms, 660 k-points): 2.0 min on 4 vCPUs (Intel Xeon).", "r²SCAN single point with electric field gradients on a coarser k-mesh as a check (12 atoms, 320 k-points): 26 s on 4 vCPUs (Intel Xeon).", "r²SCAN single point (12 atoms, 320 k-points): 15 s on 16 vCPUs (AMD EPYC).", "Together these used 14 vCPU-minutes."]}}